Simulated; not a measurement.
{"formula": "GaHCl2", "space_group": "C2/c", "property": "relaxed structure and formation energy", "method": {"name": "r²SCAN+rVV10", "program": "dft", "known_error": "On molecular and organic crystals with hydrogen in our tests, none with a Hubbard U, it put 14 formation energies 0.1 eV per atom below their measured enthalpies, and made volumes 5% too small, on average. Its competing phases and elements may have used any of our builds. Put on one zero, their energies agreed within 0.13 meV per atom in nine of ten, but about one magnetic run in fifty ended in another state."}, "notes": ["A learned potential took the relaxation's first steps, and DFT finished it. No distortion of lower symmetry was looked for, except any that an order of spins or orbitals brings, so the crystal may be unstable against one.", "The hull is built from a list of measured and predicted phases of these elements, in the same method. Most of those were relaxed by a learned potential and then loosely by DFT, which in a few left the potential's cell as it was.", "The formation energy leaves out zero-point energy, which matters with so much hydrogen.", "The cohesive energy is relative to free atoms, and not to free molecules.", "A label such as Cl1 counts that element's sites, in the structure's order.", "The formation energy is relative to α-Ga, H₂ molecules and Cl₂ molecules.", "Our list of phases has no other structure of this formula, so none was compared.", "In a crystal of molecules, the gap in r²SCAN+rVV10 was typically 35 to 45% narrower than by G₀W₀ in our tests."], "structure": {"cell": {"a": 6.146, "b": 11.772, "c": 9.641, "beta": 94.28}, "sites": [["Ga", "8f", 0.1993, 0.1294, 0.0793], ["H", "8f", 0.1209, 0.4454, 0.8542], ["Cl", "8f", 0.1515, 0.1096, 0.4214], ["Cl", "8f", 0.2415, 0.3197, 0.1474]], "relaxed_in": "r²SCAN+rVV10", "before_relaxation": {"source": "a measured one from the Crystallography Open Database", "space_group": "C2/c", "cell": {"a": 6.202, "b": 11.931, "c": 9.898, "beta": 93.52}, "sites": [["Ga", "8f", 0.1984, 0.1313, 0.078], ["H", "8f", 0.142, 0.44, 0.867], ["Cl", "8f", 0.1463, 0.1108, 0.4187], ["Cl", "8f", 0.2438, 0.3187, 0.143]]}}, "values": {"formation_energy_eV_per_atom": -0.922, "energy_above_hull_meV_per_atom": 23, "cohesive_energy_eV_per_atom": 2.92, "band_gap_eV": 5.27, "gap_is_direct": false, "least_direct_gap_eV": 5.35, "density_g_per_cm3": 2.71, "volume_Å3_per_atom": 21.74, "magnetic_order": "none", "dimensions_of_bonding": 0, "is_polar": false, "nearest_neighbours_Å": {"Ga–H": 1.52, "Ga–Cl": 2.17}, "neighbours": {"Ga": "1 H at 1.52 Å and 3 Cl (1 at 2.17, 1 at 2.32 and 1 at 2.34 Å) [GaHCl₃, with angles of 90 to 129°]", "H": "1 Ga at 1.52 Å", "Cl1": "1 Ga at 2.17 Å", "Cl2": "2 Ga at 2.32 and 2.34 Å (90° apart)"}, "shortest_distances_of_other_pairs_Å": {"Ga–Ga": 3.3}, "lowest_mixture_of_other_formulas": [{"formula": "GaCl2", "space_group": "C2/m", "share_of_atoms": 0.75, "formation_energy_eV_per_atom": -1.258, "structure_is_by_analogy": true}, {"formula": "H2", "space_group": "I4/mmm", "share_of_atoms": 0.25, "formation_energy_eV_per_atom": -0.004, "structure_is_from": "the Materials Project"}], "energy_above_that_mixture_meV_per_atom": 23}, "measured": ["Measured at 143 K: a = 6.202 Å, b = 11.931 Å, c = 9.898 Å and β = 93.52° (Nogai and Schmidbaur, Inorganic Chemistry, 2002; COD 4318449). The relaxed volume is 4.8% smaller. In the measured cell, the relaxed fractional coordinates put every atom but H within 0.05 Å of its measured place, and every H within 0.19 Å. A measured place of H is often rough, above all where it was found with X-rays, which hardly see H and put it too near the atom that it is bonded to.", "Measured: volume 22.85 Å³/atom (143 K, diffraction)."], "notes_on_the_results": {"notes": ["Through its 1 H and 3 Cl, Ga shares an edge with 1 Ga.", "The strongest bonds, judged by their lengths, form separate Ga₂H₂Cl₄ groups, and the shortest contact between those is H–H at 2.41 Å. Between atoms other than H it is Ga–Cl at 3.20 Å.", "The GaCl₂ in the mixture lies 30 meV per atom below a measured form, which is in space group Pnna (COD 2107309).", "No moments survive from a start with parallel spins.", "The band gap is indirect, from a point near k = (0.4, 0, 0.44) to a point near k = (0.48, 0.01, −0.07). The least direct gap lies at a point near k = (0.48, 0.3, 0.19). Here k is in the reciprocal axes of the conventional cell."]}, "run_times": {"relaxation_and_ground_state": ["r²SCAN+rVV10 single point (16 atoms, 24 k-points, spin-polarised): 18 s on 4 vCPUs (AMD EPYC).", "r²SCAN+rVV10 relaxation, 2 runs (16 atoms): 10 s (24 k-points, 9 steps) and 10 s (120 k-points, 2 steps) on 16 vCPUs (AMD EPYC).", "r²SCAN+rVV10 single point with band energies, 3 runs (16 atoms, 30 k-points): from 6 s (bands at 30 k-points) to 11 s (bands at 77 k-points) on 16 vCPUs (AMD EPYC), summing to 24 s.", "Together these used 13 vCPU-minutes."]}}